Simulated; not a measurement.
{"formula": "ZrVO2Cl2", "space_group": "Pmm2", "property": "altermagnetism and spin splitting", "method": {"name": "r²SCAN+U+rVV10 (U = 1 eV on V)", "program": "dft", "known_error": "Its classing of a given order agreed with a second analysis for all 137 antiferromagnets in our tests, so it is as sure as the calculated order and structure."}, "notes": ["These values belong to the calculated collinear order, which may well not be the real one, and another order would have others.", "In the calculated order, spins are opposed in half of the V–V pairs at 3.48 Å and in all at 4.12 Å. The real crystal's pattern can be another.", "The remaining notes are on the crystal's structure and ground state.", "In our tests on oxides, the gap in r²SCAN with a U missed measured ones by 0.5 eV on average, and was about as often too wide as too narrow.", "r²SCAN+U+rVV10 can choose the wrong magnetic order, or give one to a crystal that really has none."], "caution": "The crystal's structure or ground state is in some doubt; see the notes after the results.", "values": {"is_altermagnet": false, "largest_spin_moment_within_a_sphere_μB": 2.17}, "structure": {"cell": {"a": 3.48, "b": 4.12, "c": 7.612}, "sites": [["Zr", "1a", 0, 0, 0], ["V", "1d", 0.5, 0.5, 0.2204], ["O", "1b", 0, 0.5, 0.0353], ["O", "1c", 0.5, 0, 0.1488], ["Cl", "1b", 0, 0.5, 0.4382], ["Cl", "1c", 0.5, 0, 0.7518]], "relaxed_in": "r²SCAN+U+rVV10 (U = 1 eV on V)", "starting_structure": "a calculated one from the Open Quantum Materials Database"}, "ground_state": {"method": "r²SCAN+U+rVV10", "program": "dft", "energy_above_hull_meV_per_atom": 182, "magnetic_order": "antiferromagnetic"}, "notes_on_the_results": {"notes": ["It isn't an altermagnet, since a translation takes one spin's atoms to the other's, which makes the two spins' bands the same at every k-point. None of the orders that were searched is one.", "The remaining notes are on the crystal's structure and ground state.", "In its magnetic order, a distortion shifts atoms by up to 0.01 Å, which is averaged out in the structure that is given."]}}